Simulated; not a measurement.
{"formula": "Y4As3", "space_group": "R-3m", "property": "electric field gradients and quadrupole couplings", "method": {"name": "r²SCAN+rVV10", "program": "dft", "known_error": "In our tests on 74 crystals, 83 quadrupole couplings of various elements lay typically 10% from the measured ones, and within 25% four times in five, though small ones can be far off."}, "notes": ["The gradients are for atoms at rest. Vzz is the tensor's principal value of largest size. A coupling is the size of eQVzz/h, for the isotope's tabulated quadrupole moment Q (Stone, IAEA, INDC(NDS)-0833, 2021). A site's number counts its element's sites in the structure's order."], "caution": "Some of these results are doubtful; see the notes after them.", "structure": {"cell": {"a": 4.079, "c": 38.669}, "sites": [["Y", "6c", 0, 0, 0.1267], ["Y", "6c", 0, 0, 0.3754], ["As", "3a", 0, 0, 0], ["As", "6c", 0, 0, 0.2464]], "relaxed_in": "r²SCAN+rVV10", "starting_structure": "a calculated one from the Alexandria database"}, "values": {"sites": {"Y1": {"Vzz_1e21_V_per_m2": -0.17, "asymmetry": 0.0}, "Y2": {"Vzz_1e21_V_per_m2": 0.16, "asymmetry": 0.0}, "As1": {"Vzz_1e21_V_per_m2": 2.01, "asymmetry": 0.0, "Vzz_axis": "along c", "isotope": "75As", "quadrupole_coupling_size_MHz": 15.1, "highest_NQR_line_MHz": 7.54}, "As2": {"Vzz_1e21_V_per_m2": 3.2, "asymmetry": 0.0, "Vzz_axis": "along c", "isotope": "75As", "quadrupole_coupling_size_MHz": 24.1, "highest_NQR_line_MHz": 12.0}}}, "ground_state": {"method": "r²SCAN+rVV10", "program": "dft", "energy_above_hull_meV_per_atom": 55, "magnetic_order": "none"}, "notes_on_the_results": {"notes": ["By Löwdin's projections, As1's p orbital along the axis of Vzz holds 1.34 electrons, and the two across it 1.35 each on average; As2's p orbital along the axis of Vzz holds 1.33 electrons, and the two across it 1.36 each on average. These counts move charge from anions to cations, so they compare only between sites with like neighbours, and to about 0.03 electron. In our tests an imbalance of under 0.2 electron followed the gradient poorly.", "At Y1 and Y2, a coarser mesh of k-points may change the gradient by up to a quarter, or by 0.04 × 10²¹ V/m² where it is small.", "The remaining notes are on the crystal's structure and ground state.", "An estimate puts this formula's other structure higher. It rests on a stored DFT result in the DFT code's r²SCAN, shifted by a fit to the scale of the DFT code's r²SCAN+rVV10. Only the shift depends on a structure that a learned potential relaxed."]}, "run_times": {"this_property": ["r²SCAN+rVV10 single point with electric field gradients, 2 runs (7 atoms): 9 s (1,024 k-points) and 16 s (2,700 k-points) on 16 vCPUs (AMD EPYC).", "r²SCAN+rVV10 single point (7 atoms, 675 k-points): 25 s on 4 vCPUs (AMD EPYC).", "Together these used 8.3 vCPU-minutes."]}}